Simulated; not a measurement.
{"formula": "AuAlSe2", "space_group": "Ibam", "property": "band gap under pressure", "method": {"name": "r²SCAN+rVV10, from cells of slightly less and more volume with the shape and atoms relaxed, at 0 K", "program": "dft", "known_error": "In our tests of r²SCAN on nine mostly stiff crystals without moments, the gap's dE/d ln V was on average 1.0 eV from the measured one and its dE/dP 7 meV per GPa, though a soft crystal's error per GPa can be many times that."}, "notes": ["Its molecules, chains or layers are only weakly bound to one another, so the modulus, and any slope per GPa, is rough.", "The slopes leave out spin–orbit coupling, which can change them.", "The remaining notes are on the crystal's structure and ground state.", "The gap in r²SCAN+rVV10 is typically 20 to 30% too narrow, by our tests.", "With spin–orbit coupling a gap in r²SCAN+rVV10 is usually too narrow, so it needn't be nearer the real one than the gap without."], "caution": "The crystal's structure or ground state is in some doubt; see the notes after the results.", "values": {"gap_slope_with_pressure_meV_per_GPa": -137, "gap_slope_with_log_volume_eV": 3.35, "least_direct_gap_slope_with_log_volume_eV": 3.48, "hydrostatic_bulk_modulus_GPa": 24.4}, "structure": {"cell": {"a": 6.598, "b": 9.407, "c": 6.189}, "sites": [["Au", "4c", 0, 0, 0], ["Al", "4b", 0.5, 0, 0.25], ["Se", "8j", 0.1911, 0.3551, 0]], "relaxed_in": "r²SCAN+rVV10", "starting_structure": "a guess, made by putting other elements into another crystal's structure, and relaxing or resizing it with learned potentials"}, "ground_state": {"method": "r²SCAN+rVV10", "program": "dft", "energy_above_hull_meV_per_atom": 1, "band_gap_eV": 1.61, "band_gap_with_spin_orbit_eV": 1.48, "magnetic_order": "none"}, "notes_on_the_results": {"notes": ["With 2% less and more volume (steps of 0.02 in ln V), and the shape and atoms relaxed, the pressure changes by +0.53 and −0.44 GPa, which is a bulk modulus of 24.4 GPa. Each 1% of volume changes a by 0.05%, b by 0.81% and c by 0.14%.", "The r²SCAN+rVV10 gap changes by −67 meV when squeezed and by +68 meV when stretched, so dE/d ln V is 3.35 eV and dE/dP is −137.2 meV per GPa.", "The least direct gap changes by −71 meV when squeezed and by +68 meV when stretched, so its dE/d ln V is 3.48 eV and its dE/dP is −142.5 meV per GPa.", "The remaining notes are on the crystal's structure and ground state.", "Only estimates put some other structures of this formula higher, so one may still be lower. They rest partly on a stored DFT result in the DFT code's r²SCAN+D4, shifted by a fit to the scale of the DFT code's r²SCAN+rVV10, and partly on a structure that a learned potential relaxed, and DFT didn't."]}, "run_times": {"this_property": ["r²SCAN+rVV10 relaxation in a fixed cell, 6 runs (8 atoms, 192 k-points): from 8 s (1 step) to 16 s (4 steps) on 16 vCPUs (AMD EPYC), summing to 65 s.", "r²SCAN+rVV10 single point with band energies, 3 runs (8 atoms, 48 k-points, bands at 56 k-points): 13 s each on 4 vCPUs (AMD EPYC), summing to 39 s.", "Together these used 20 vCPU-minutes."]}}